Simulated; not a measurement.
{"formula": "HfSnS3", "space_group": "Pnma", "property": "point defect", "of": {"defect": "Ho on Sn's site"}, "method": {"name": "HSE06 supercell at one k-point, with the atoms held where r²SCAN+rVV10 left them after a search in PBEsol, and corrected for its size, with the 4f electrons of Ho held in the core, as many as Ho³⁺ has", "program": "VASP 6.6.1, with our DFT code for the band gap and the permittivities, and pydefect 0.10.1 for the correction", "known_error": "This sort of defect wasn't checked systematically, but donors' levels deeper than 0.1 eV were 0.3 eV from measured ones on average, and anion vacancies' 0.5 eV; any level at which the 4f shell of Ho gains or loses an electron is missing, and so is any charge that needs one."}, "notes": ["Charges from +1 to −1 were calculated, in a supercell of 60 atoms whose images lie 9.9 Å apart. There, at one mean-value k-point, away from Γ, VASP relaxed ten defect structures with PBEsol, and then, with r²SCAN+rVV10, the best at each charge that the defect held. A relaxation stops, often at its first step in the second functional, once it is predicted to gain under 4 meV more in the first or 8 meV in the second, and that gain is counted. One that runs out of steps may have up to 50 meV left. The size correction (after Kumagai and Oba) uses a static permittivity of 15 to 28 by axis.", "Only the nearest neighbours are listed, so longer bonds may be left out.", "A shallow level's depth isn't the hybrid's own, since the model takes its mass and permittivity from the study in r²SCAN.", "The remaining notes are on the crystal's structure and ground state.", "The gap in r²SCAN+rVV10 is typically 20 to 30% too narrow, by our tests."], "caution": "Some of these results are doubtful; see the notes after them.", "structure": {"cell": {"a": 9.232, "b": 3.694, "c": 13.888}, "sites": [["Hf", "4c", 0.1604, 0.25, 0.0498], ["Sn", "4c", 0.0439, 0.25, 0.6712], ["S", "4c", 0.0142, 0.25, 0.8933], ["S", "4c", 0.1723, 0.25, 0.4942], ["S", "4c", 0.2691, 0.25, 0.2158]], "relaxed_in": "r²SCAN+rVV10", "starting_structure": "a measured one from the Crystallography Open Database"}, "values": {"host_band_gap_eV": 1.67, "stable_charges": [1, 0], "transition_levels": [{"charges": "+1/0", "above_valence_band_eV": 1.65, "below_conduction_band_eV": 0.02, "kind": "shallow donor"}]}, "ground_state": {"method": "r²SCAN+rVV10", "program": "our DFT code", "energy_above_hull_meV_per_atom": 0, "magnetic_order": "none"}, "notes_on_the_results": {"notes": ["VASP then ran HSE06 on two of the defect's structures and on the perfect cell, with the atoms held. Those are the states that were stable in r²SCAN or might become so, and the hybrid hasn't tested any other charge. The valence-band top is the perfect cell's highest level, moved by r²SCAN's step from its k-point to the true top, and the gap of 1.7 eV is HSE06's by our DFT code. These values leave out spin–orbit coupling, which hardly changes the ground state's gap.", "As the Fermi level rises through the gap, the defect's charge goes from +1 to 0. (+1/0) is shallow: no deeper state of its electron was found, and a hydrogen-like model with a calculated band mass of 0.67 free-electron masses binds it by roughly 0.022 eV. No negative state was found to be stable in the gap.", "Counting from the valence-band top, the study from r²SCAN+rVV10's energies, in the same gap, has (+1/0) shallow, about 0.022 eV from the conduction-band bottom by a hydrogen-like model.", "At a charge of +1, it has 8 S at 2.68 to 3.16 Å, where Sn had 4 S at 2.60 to 3.10 Å, and lies 0.6 Å off the site.", "The 4f electrons of Ho are held in the core, so any band edge, level or trapping that they would bring is left out. At a charge of −1 the extra electrons spread widely from each of the search's usual starting structures that settled in PBEsol, whose conduction band lies too low. So four distorted starting structures were relaxed again at a k-point where that band lies 0.27 eV higher. None gave a settled structure with those electrons localised in the gap. A DX centre isn't ruled out."]}, "run_times": {"this_property": ["Our DFT code, r²SCAN single point, 2 runs (20 atoms): 7 s (20 k-points) and 30 s (84 k-points) on 4 vCPUs (AMD EPYC).", "Our DFT code, r²SCAN single point with band energies, 2 runs (20 atoms, 20 k-points): 11 s (bands at 20 k-points) and 14 s (bands at 92 k-points) on 16 vCPUs (AMD EPYC).", "Our DFT code, HSE06 single point with band energies (20 atoms, 32 k-points, bands at 4 k-points): 3.8 min on 32 vCPUs (AMD EPYC).", "Our DFT code, r²SCAN single point with band energies (20 atoms, 48 k-points, bands at 4 k-points): 32 s on 4 vCPUs (AMD EPYC).", "Our DFT code, r²SCAN DFPT Γ-point phonons, permittivity and Born charges with their ground state (20 atoms, 60 k-points, further k-points of its own for the field's response): 3.5 min on 16 vCPUs (AMD EPYC).", "pydefect, finite-size charge corrections, 12 runs: 2 to 3 s each on 4 vCPUs, summing to 26 s.", "Its runs, timed or not, include those on the perfect crystal, and the semilocal search for the defect's structures."]}}